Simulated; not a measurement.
{"formula": "SrPuO2(SeO3)2", "space_group": "P-1", "property": "band gap", "method": {"name": "HSE06, without phonons or spin–orbit coupling", "program": "dft", "known_error": "We have no test on such magnets, and in our tests on four magnetic dioxides of actinides HSE06 missed the measured gap by 0.3 eV on average."}, "notes": ["The least direct gap is taken within one spin.", "HSE06's band edges were sought on its k-mesh, at points where the ground state's bands lie at or near their edges, and where its own levels pointed to a narrower gap. So a place that symmetry doesn't fix is usually taken from those bands, and is only rough.", "Spin–orbit coupling, which is left out, splits a partly filled f shell, and may change this gap markedly.", "Coordinates of k are in the reciprocal axes of the conventional cell.", "The remaining notes are on the crystal's structure and ground state.", "A partly filled 5f shell has several states in r²SCAN, and a calculation can end in one that is up to 0.1 eV per atom above the lowest, with another gap and another ranking of the magnetic orders.", "r²SCAN puts the filled 5f levels of plutonium too high and the empty ones too low, so the real gap may be much wider than r²SCAN's, as it was by 1.5 to 2 eV in our tests of three dioxides.", "r²SCAN can choose the wrong magnetic order, or give one to a crystal that really has none."], "caution": "The crystal's structure or ground state is in some doubt; see the notes after the results.", "structure": {"cell": {"a": 5.785, "b": 6.771, "c": 11.297, "alpha": 104.9, "beta": 94.7, "gamma": 108.97}, "sites": [["Sr", "2i", 0.165, 0.2539, 0.444], ["Pu", "2i", 0.3346, 0.7412, 0.8348], ["Se", "2i", 0.2022, 0.1947, 0.8777], ["Se", "2i", 0.2243, 0.692, 0.3429], ["O", "2i", 0.0563, 0.5148, 0.6534], ["O", "2i", 0.077, 0.6694, 0.9065], ["O", "2i", 0.1688, 0.9789, 0.7514], ["O", "2i", 0.1845, 0.8994, 0.4463], ["O", "2i", 0.381, 0.4138, 0.8392], ["O", "2i", 0.4079, 0.187, 0.2401], ["O", "2i", 0.4196, 0.6202, 0.4252], ["O", "2i", 0.4129, 0.136, 0.9665]], "relaxed_in": "r²SCAN", "starting_structure": "a guess, made by putting other elements into another crystal's structure, and relaxing or resizing it with learned potentials"}, "values": {"band_gap_eV": 2.56, "gap_type": "indirect", "valence_top_at": "zone-boundary point k = (0, 0.5, −0.5)", "conduction_bottom_at": "zone-boundary point k = (0.5, 0, −0.5)", "least_direct_gap_eV": 2.62, "least_direct_gap_at": "near k = (0.2, 0.1, −0.38)", "band_gap_with_spin_orbit_eV": null}, "ground_state": {"method": "r²SCAN", "program": "dft", "energy_above_hull_meV_per_atom": 32, "band_gap_eV": 1.37, "band_gap_with_spin_orbit_eV": 1.37, "magnetic_order": "ferromagnetic", "kind_of_order_is_decided_in_this_method": false}, "notes_on_the_results": {"notes": ["Both edges belong to the majority spin.", "HSE06 with spin–orbit coupling isn't set up here for magnets. The change that the coupling makes in r²SCAN would leave a gap of 2.56 eV, but what it does to this partly filled shell there needn't hold in HSE06.", "The remaining notes are on the crystal's structure and ground state.", "The ground state's moments on plutonium are the spins alone, without the orbital moments that spin–orbit coupling brings. The real moments on plutonium, and their order, may be quite different, or they may vanish.", "The magnetic order is undecided, since the lowest states are too close to rank with confidence."]}, "run_times": {"this_property": ["HSE06 single point with band energies, 2 runs (24 atoms, 24 k-points, bands at 5 k-points, spin-polarised): 20 to 25 min each on 16 vCPUs (Intel Xeon).", "PBEsol+U single point, 2 runs (24 atoms, 8 k-points, spin-polarised): 27 to 77 s each on 4 vCPUs (Intel Xeon).", "PBEsol+U search for the lowest filling of the orbitals (24 atoms, 8 k-points, spin-polarised, light settings): 2.0 min on 4 vCPUs (Intel Xeon).", "Together these used 12 vCPU-hours."]}}